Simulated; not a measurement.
{"formula": "ZnIn2Se4", "space_group": "I-4", "property": "dielectric response", "method": {"name": "r²SCAN perturbation theory for the field, and r²SCAN+rVV10 finite displacements for the vibrations, at 0 K", "program": "dft", "known_error": "In our tests against measurements, in r²SCAN, electronic permittivities of main-group and closed-shell compounds were typically 4% too high (65 crystals), and static ones under 20 were 4% off (85, mostly measured at room temperature)."}, "notes": ["In our tests on crystals that have gaps under 1.5 eV and no Pb or Bi, the electronic permittivity was up to 40% off.", "The indices and the reflectance, at normal incidence, hold well below the gap and above the vibrations, and the polarisability is by Clausius and Mossotti's relation. A single permittivity is a mean over directions, and the single index and the reflectance follow from the mean electronic permittivity. The principal indices are listed lowest first, and the birefringence is their spread.", "Tensors have x along a and y in the plane of a and b, and a Born tensor is that of the atom at its site's listed position, with a row for each direction of the field. An element's sites are numbered in the structure's order.", "The listed frequencies are harmonic, at Γ and transverse, with each degenerate set given once. Stability away from Γ wasn't calculated.", "The static permittivity is for a cell that keeps its shape, so it leaves out any part from a piezoelectric strain.", "The remaining notes are on the crystal's structure and ground state.", "The gap in r²SCAN+rVV10 is typically 20 to 30% too narrow, by our tests."], "caution": "Some of these results are doubtful; see the notes after them.", "values": {"static_permittivity": 10.2, "electronic_permittivity": 6.87, "ionic_permittivity": 3.29, "refractive_index": 2.62, "principal_refractive_indices": [2.615, 2.625, 2.625], "birefringence": 0.009, "reflectance_below_the_gap": 0.2, "electronic_polarisability_Å3_per_formula_unit": 29.6, "static_permittivity_tensor": [[9.94, 0, 0], [0, 9.94, 0], [0, 0, 10.6]], "electronic_permittivity_tensor": [[6.89, 0, 0], [0, 6.89, 0], [0, 0, 6.84]], "born_charges_e": [{"site": "Zn", "mean": 2.07, "tensor": [[2.14, 0.43, 0], [-0.43, 2.14, 0], [0, 0, 1.93]]}, {"site": "In1", "mean": 2.8, "tensor": [[2.86, -0.61, 0], [0.61, 2.86, 0], [0, 0, 2.68]]}, {"site": "In2", "mean": 2.81, "tensor": [[2.6, 0.2, 0], [-0.2, 2.6, 0], [0, 0, 3.25]]}, {"site": "Se", "mean": -1.92, "tensor": [[-1.83, -0.44, 0.4], [-0.43, -1.97, -0.46], [0.34, -0.4, -1.97]]}], "infrared_active_frequencies_cm-1": [67, 75, 85, 100, 186, 199, 201, 209, 212, 220], "permittivity_that_each_adds": [0.15, 0.08, 0.06, 0.4, 0.66, 0.27, 1.08, 0.49, 0.09, 0.0], "other_optical_frequencies_cm-1": [136, 180, 192], "highest_polar_longitudinal_frequency_cm-1": 239}, "measured": ["Measured on ZnIn2Se4 (I-4): electronic permittivity 6.84 (film, nanostructure, transmittance and reflectance)."], "structure": {"cell": {"a": 5.702, "c": 11.535}, "sites": [["Zn", "2a", 0, 0, 0], ["In", "2b", 0, 0, 0.5], ["In", "2c", 0, 0.5, 0.25], ["Se", "8g", 0.2153, 0.2635, 0.8685]], "relaxed_in": "r²SCAN+rVV10", "starting_structure": "a measured one from the Crystallography Open Database"}, "ground_state": {"method": "r²SCAN+rVV10", "program": "dft", "energy_above_hull_meV_per_atom": 0, "magnetic_order": "none"}, "notes_on_the_results": {"notes": ["The least direct gap is only 1.47 eV in r²SCAN, whose gaps are usually too narrow, so the electronic permittivity and the figures that follow from it may be too large. In our tests r²SCAN's ε∞ was 7% above measurement in GaAs, but 29% in Cu₂O, whose band edge has d states.", "Of the 3.29 that the ions add to the mean permittivity, 1.08 comes from the vibration at 201 cm⁻¹ (kinetic energy 54% Se and 43% In), 0.66 from that at 186 cm⁻¹ (53% Zn and 38% Se) and 0.49 from that at 209 cm⁻¹ (45% Zn, 30% Se and 25% In). The lowest vibration that adds 0.1 or more is at 67 cm⁻¹ (47% In and 43% Se), and adds 0.15. The polar vibrations' mean frequency, weighted by what each adds and taken over inverse squares, is 142 cm⁻¹.", "The lowest optical vibration's kinetic energy is 47% In and 43% Se, and the highest one's 69% Se, 19% In and 12% Zn."]}, "run_times": {"this_property": ["r²SCAN+rVV10 finite-difference Γ-point phonons with their ground state (7 atoms, 128 k-points): 55 s on 16 vCPUs (AMD EPYC).", "r²SCAN DFPT permittivity and Born charges with their ground state (7 atoms, 128 k-points, 128-point k-mesh for the density and further k-points of its own for the field's response): 40 s on 16 vCPUs (AMD EPYC).", "Together these used 25 vCPU-minutes."]}}